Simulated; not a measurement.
{"formula": "TaVCo", "space_group": "Amm2", "property": "Bader charges", "method": {"name": "r²SCAN, with Bader's analysis of the density", "program": "our DFT code", "known_error": "In our tests on over 100 crystals, our DFT code's and VASP's mean charges of an element differed by 0.01 e in the median, and by about 0.3 e at most, in perchlorates, where our DFT code's match a calculation with all the electrons."}, "notes": ["Sites are numbered by element in the order of the structure's list, and are given only where an element's atoms differ by 0.05 e or more.", "A Bader charge is not an oxidation state: in a salt it's usually smaller, and in an alloy it also counts how the atoms share the space.", "Our own script averages the atoms' charges, and gives any maximum of the density on a bond between two like atoms of a non-metal or metalloid to those atoms.", "Electrons between the atoms, as in an electride, count as an atom's unless the density has a maximum there.", "The values leave out spin–orbit coupling.", "The remaining notes are on the crystal's structure and ground state.", "r²SCAN puts the magnetic metals Cr, Fe and Co too low in energy beside many of their compounds, so one that has been made can seem unstable, most of all where that element is among its competing phases.", "r²SCAN can give a metal moments that are too large, or that the real one lacks, and can choose the wrong order."], "structure": {"cell": {"a": 7.994, "b": 4.933, "c": 8.388}, "sites": [["Ta", "4c", 0.194, 0, 0], ["Ta", "4c", 0.3153, 0, 0.3351], ["V", "2a", 0, 0, 0.4933], ["V", "2b", 0.5, 0, 0.8255], ["V", "4d", 0, 0.2456, 0.2486], ["Co", "4c", 0.2543, 0, 0.664], ["Co", "4e", 0.5, 0.2433, 0.0753]], "relaxed_in": "r²SCAN", "starting_structure": "a calculated one from the Materials Project"}, "values": {"mean_charges_e": {"Ta": 0.59, "V": 0.33, "Co": -0.92}, "charges_of_unlike_sites_e": {"Ta1": 0.55, "Ta2": 0.63, "V1": 0.19, "V2": 0.67, "V3": 0.23, "Co1": -1.06, "Co2": -0.79}, "mean_basin_volumes_Å3": {"Ta": 16.1, "V": 11.4, "Co": 13.9}}, "ground_state": {"method": "r²SCAN", "program": "our DFT code", "energy_above_hull_meV_per_atom": 29, "magnetic_order": "antiferromagnetic"}, "notes_on_the_results": {"notes": ["The remaining notes are on the crystal's structure and ground state.", "Another structure of this formula, one from OQMD in space group Amm2 too but with its atoms arranged differently, lies 12 meV per atom below the crystal."]}, "run_times": {"this_property": ["Our DFT code, r²SCAN single point with Bader charges (24 atoms, 300 k-points, spin-polarised): 4.2 min on 16 vCPUs (Intel Xeon)."]}}